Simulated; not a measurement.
{"formula": "VPt6Zn", "space_group": "P4/mmm", "property": "relaxed structure and formation energy", "method": {"name": "r²SCAN", "program": "our DFT code", "known_error": "On magnetic metals in our tests, it missed measured formation enthalpies by 0.08 eV per atom and volumes by 2% on average. Its competing phases and elements may have used any of our builds. Put on one zero, their energies agreed within 0.13 meV per atom in nine of ten, but about one magnetic run in fifty ended in another state."}, "notes": ["A learned potential took the relaxation's first steps, and DFT finished it. No distortion of lower symmetry was looked for, except any that an order of spins or orbitals brings, so the crystal may be unstable against one.", "The values with spin–orbit coupling rest on a further run, with no atom moved and the spins started along c. All the others leave it out. In our tests on six compounds, our DFT code and VASP differed by 0.01 eV per atom on average in the coupling's effect on the formation energy.", "The hull is built from a list of measured and predicted phases of these elements, in the same method. Most of those were relaxed by a learned potential and then loosely by DFT, which in a few left the potential's cell as it was.", "In our tests the cohesive energies of 22 transition metals missed by 0.4 eV per atom on average, and a compound carries its elements' errors in proportion.", "The states at the Fermi level are averaged over about 0.1 eV.", "A label such as Pt1 counts that element's sites, in the structure's order.", "The formation energy is relative to bcc V, fcc Pt and hcp Zn.", "Our list of phases has no other structure of this formula, so none was compared.", "r²SCAN can give a metal moments that are too large, or that the real one lacks, and can choose the wrong order."], "caution": "Some of these results are doubtful; see the notes after them.", "values": {"formation_energy_eV_per_atom": -0.495, "energy_above_hull_meV_per_atom": 0, "cohesive_energy_eV_per_atom": 5.52, "band_gap_eV": 0.0, "states_at_fermi_level_per_eV_per_atom": 0.79, "unenhanced_sommerfeld_coefficient_mJ_per_K2_per_mol_of_atoms": 1.86, "density_g_per_cm3": 18.14, "volume_Å3_per_atom": 14.72, "magnetic_order": "antiferromagnetic", "kind_of_order_is_decided_in_this_method": false, "net_moment_μB_per_formula_unit": 0.0, "formation_energy_with_spin_orbit_eV_per_atom": -0.475, "band_gap_with_spin_orbit_eV": 0.0, "states_at_fermi_level_with_spin_orbit_per_eV_per_atom": 0.8, "dimensions_of_bonding": 3, "is_polar": false, "nearest_neighbours_Å": {"Pt–Pt": 2.73, "V–Pt": 2.73, "Pt–Zn": 2.75}, "neighbours": {"V": "12 Pt (8 at 2.73 and 4 at 2.75 Å) [cuboctahedron]", "Pt1": "8 Pt at 2.73 Å and 4 V at 2.75 Å [cuboctahedron]", "Pt2": "4 Zn at 2.75 Å and 8 Pt at 2.77 Å [cuboctahedron]", "Pt3": "2 V at 2.73 Å, 8 Pt (2 at 2.73, 4 at 2.75 and 2 at 2.77 Å) and 2 Zn at 2.77 Å [cuboctahedron]", "Zn": "12 Pt (4 at 2.75 and 8 at 2.77 Å) [cuboctahedron]"}, "shortest_distances_of_other_pairs_Å": {"V–Zn": 3.88, "V–V": 3.9, "Zn–Zn": 3.9}, "lowest_mixture_of_other_formulas": [{"formula": "VPt9Zn2", "space_group": "P4/mmm", "share_of_atoms": 0.5, "formation_energy_eV_per_atom": -0.453, "structure_is_from": "Alexandria"}, {"formula": "V2Pt9Zn", "space_group": "P4/mmm", "share_of_atoms": 0.5, "formation_energy_eV_per_atom": -0.506, "structure_is_from": "Alexandria"}], "energy_above_that_mixture_meV_per_atom": -16}, "structure": {"cell": {"a": 3.895, "c": 7.763}, "sites": [["V", "1a", 0, 0, 0], ["Pt", "1c", 0.5, 0.5, 0], ["Pt", "1d", 0.5, 0.5, 0.5], ["Pt", "4i", 0, 0.5, 0.2458], ["Zn", "1b", 0, 0, 0.5]], "relaxed_in": "r²SCAN", "before_relaxation": {"source": "a calculated one from the Alexandria database", "space_group": "P4/mmm", "cell": {"a": 3.928, "c": 7.811}, "sites": [["V", "1a", 0, 0, 0], ["Pt", "1c", 0.5, 0.5, 0], ["Pt", "1d", 0.5, 0.5, 0.5], ["Pt", "4i", 0, 0.5, 0.2431], ["Zn", "1b", 0, 0, 0.5]]}}, "notes_on_the_results": {"notes": ["The relaxed crystal is itself among the listed phases, one from Alexandria.", "The magnetic order is undecided, since the lowest states are too close to rank with confidence."]}, "run_times": {"relaxation_and_ground_state": ["The learned potential PET-OMat, first guess at the structure, which DFT may not use (8 atoms): 8 s on 4 vCPUs (AMD EPYC).", "Our DFT code, r²SCAN single point, 11 runs: from 8 s (8 atoms, 384 k-points, light settings) to 34 s (16 atoms, 200 k-points, spin-polarised, light settings) on 4 vCPUs (AMD EPYC), summing to 4.0 min.", "Our DFT code, r²SCAN single point, 6 runs (spin-polarised): from 14 s (16 atoms, 192 k-points, light settings) to 72 s (32 atoms, 196 k-points) on 16 vCPUs (AMD EPYC), summing to 3.0 min.", "Our DFT code, r²SCAN relaxation (8 atoms, 300 k-points, spin-polarised, 4 steps): 13 s on 16 vCPUs (AMD EPYC).", "Our DFT code, r²SCAN single point with band energies (16 atoms, 392 k-points, bands at 111 k-points, spin-polarised): 35 s on 16 vCPUs (AMD EPYC).", "Our DFT code, r²SCAN single point with density of states (16 atoms, 98 k-points, 784-point k-mesh for the density of states, spin-polarised): 23 s on 16 vCPUs (AMD EPYC).", "Our DFT code, r²SCAN+SOC single point with density of states (16 atoms, 98 k-points, 784-point k-mesh for the density of states): 76 s on 16 vCPUs (AMD EPYC).", "Together these used 1.7 vCPU-hours."]}}